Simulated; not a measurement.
{"series": "Capture at the levels of Al_Si–S_O in α-quartz SiO₂", "what_changes": "the charge", "about": "These values are gathered from the members' own records, and the series may have further members that aren't given here. A pair of members is compared in the methods that have both. The methods disagree on it if two put it in opposite orders, each by more than any stated margin, and it's otherwise too close to tell if one is within that margin. Signs are counted likewise. A percentage is null where the mean size is within the margin. Agreement between methods doesn't show that they're right.", "quantities": [{"quantity": "the level above the valence band, in eV", "methods_and_checks": ["DFT, in supercells of 120 to 224 sites, with the screened hybrid HSE06, r²SCAN with 1/ε∞ of exact exchange (DD-r²SCAN), the middle-range hybrid HISS and plain r²SCAN. Each has its own band edges and its own curves, along the line between the two charges' minima. A small v is a vacancy. HSE06's levels passed their lab check, missing 55 measured ones, mostly in Si, Ge and GaN, by 0.13 eV on average (10% of the gap), while HISS's and r²SCAN's failed it. HSE06's differences within a host missed by 0.14 eV, nearly their own mean size, its only three in oxides were about 0.4 eV too shallow, and no gate oxide or silicon nitride was checked."], "members": [{"member": "(+3/+2)", "note": "Its own record has further notes. In Al_Si–S_O(+3), Al has left its site. In Al_Si–S_O(+3), S has left its site. In Al_Si–S_O(+2), Al has left its site. It's outside the gap in r²SCAN.", "HSE06": 0.49, "DD-r²SCAN": 2.06, "HISS": 1.13}, {"member": "(+1/0)", "note": "Its own record has further notes. In Al_Si–S_O(+1), Al has left its site.", "HSE06": 1.83, "DD-r²SCAN": 3.22, "HISS": 2.42, "r²SCAN": 0.79}, {"member": "(0/-1)", "note": "Its own record has further notes.", "HSE06": 3.01, "DD-r²SCAN": 4.74, "HISS": 3.73, "r²SCAN": 2.2}], "agreement": {"margin": 0.03, "all methods": {"on_each_member's_sign": {"disagree": 0}, "on_each_pair's_order": {"disagree": 0}}, "DD-r²SCAN against HSE06": {"on_each_member's_sign": {"disagree": 0}, "on_each_pair's_order": {"disagree": 0}, "mean_difference": 1.56, "mean_absolute_difference_as_percent_of_the_mean_size": 88.0, "mean_absolute_difference_in_changes_between_members_as_percent_of_their_mean_size": 13.5}, "HISS against HSE06": {"on_each_member's_sign": {"disagree": 0}, "on_each_pair's_order": {"disagree": 0}, "mean_difference": 0.65, "mean_absolute_difference_as_percent_of_the_mean_size": 36.6, "mean_absolute_difference_in_changes_between_members_as_percent_of_their_mean_size": 5.2}, "r²SCAN against HSE06": {"on_each_member's_sign": {"disagree": 0}, "on_each_pair's_order": {"disagree": 0}, "mean_difference": -0.925, "mean_absolute_difference_as_percent_of_the_mean_size": 38.2, "mean_absolute_difference_in_changes_between_members_as_percent_of_their_mean_size": 19.5}}}, {"quantity": "the mean of the two charges' relaxation energies, in eV", "methods_and_checks": ["DFT, in supercells of 120 to 224 sites, with the screened hybrid HSE06, r²SCAN with 1/ε∞ of exact exchange (DD-r²SCAN), the middle-range hybrid HISS and plain r²SCAN. Each has its own band edges and its own curves, along the line between the two charges' minima. A small v is a vacancy. These missed their lab check: 20 in HSE06, mostly in GaN, were too large by 0.17 eV on average (53% of their mean), as an offset and not a factor, though changes within a host were good to 28%."], "members": [{"member": "(+3/+2)", "note": "Its own record has further notes. In Al_Si–S_O(+3), Al has left its site. In Al_Si–S_O(+3), S has left its site. In Al_Si–S_O(+2), Al has left its site.", "HSE06": 3.11, "DD-r²SCAN": 3.66, "HISS": 3.56}, {"member": "(+1/0)", "note": "Its own record has further notes. In Al_Si–S_O(+1), Al has left its site.", "HSE06": 3.29, "DD-r²SCAN": 3.83, "HISS": 3.74, "r²SCAN": 2.8}, {"member": "(0/-1)", "note": "Its own record has further notes.", "HSE06": 1.09, "DD-r²SCAN": 1.17, "HISS": 1.16, "r²SCAN": 1.01}], "agreement": {"margin": 0.03, "all methods": {"on_each_member's_sign": {"disagree": 0}, "on_each_pair's_order": {"disagree": 0}}, "DD-r²SCAN against HSE06": {"on_each_member's_sign": {"disagree": 0}, "on_each_pair's_order": {"disagree": 0}, "mean_difference": 0.39, "mean_absolute_difference_as_percent_of_the_mean_size": 15.6, "mean_absolute_difference_in_changes_between_members_as_percent_of_their_mean_size": 21.4}, "HISS against HSE06": {"on_each_member's_sign": {"disagree": 0}, "on_each_pair's_order": {"disagree": 0}, "mean_difference": 0.323, "mean_absolute_difference_as_percent_of_the_mean_size": 13.0, "mean_absolute_difference_in_changes_between_members_as_percent_of_their_mean_size": 17.3}, "r²SCAN against HSE06": {"on_each_member's_sign": {"disagree": 0}, "on_each_pair's_order": {"disagree": 0}, "mean_difference": -0.285, "mean_absolute_difference_as_percent_of_the_mean_size": 13.0, "mean_absolute_difference_in_changes_between_members_as_percent_of_their_mean_size": 18.6}}}, {"quantity": "the classical barrier to capturing an electron, in eV, where the level is in the gap and the curves give one under 2.5", "methods_and_checks": ["DFT, in supercells of 120 to 224 sites, with the screened hybrid HSE06, r²SCAN with 1/ε∞ of exact exchange (DD-r²SCAN), the middle-range hybrid HISS and plain r²SCAN. Each has its own band edges and its own curves, along the line between the two charges' minima. A small v is a vacancy. These missed their lab check: half of 16 in HSE06 were 0.12 to 2.3 eV where the measured activation energy is under 0.09, so a high one doesn't show that the real capture is slow."], "members": [{"member": "(+3/+2)", "note": "Its own record has further notes. In Al_Si–S_O(+3), Al has left its site. In Al_Si–S_O(+3), S has left its site. In Al_Si–S_O(+2), Al has left its site. HSE06's, DD-r²SCAN's and HISS's rest on an extended curve."}, {"member": "(+1/0)", "note": "Its own record has further notes. In Al_Si–S_O(+1), Al has left its site. HSE06's is 0.6 to 0.9, by where the extension begins. DD-r²SCAN's, HISS's and r²SCAN's rest on an extended curve. In HSE06 the range of the electron's barrier includes an extension from a point at which two orbitals seem to mix, which tends to be too high."}, {"member": "(0/-1)", "note": "Its own record has further notes. HSE06's is over 2.5."}]}, {"quantity": "the classical barrier to capturing a hole, in eV, where the level is in the gap and the curves give one under 2.5", "methods_and_checks": ["DFT, in supercells of 120 to 224 sites, with the screened hybrid HSE06, r²SCAN with 1/ε∞ of exact exchange (DD-r²SCAN), the middle-range hybrid HISS and plain r²SCAN. Each has its own band edges and its own curves, along the line between the two charges' minima. A small v is a vacancy. These missed their lab check: half of 16 in HSE06 were 0.12 to 2.3 eV where the measured activation energy is under 0.09, so a high one doesn't show that the real capture is slow."], "members": [{"member": "(+3/+2)", "note": "Its own record has further notes. In Al_Si–S_O(+3), Al has left its site. In Al_Si–S_O(+3), S has left its site. In Al_Si–S_O(+2), Al has left its site."}, {"member": "(+1/0)", "note": "Its own record has further notes. In Al_Si–S_O(+1), Al has left its site. DD-r²SCAN's rests on an extended curve.", "DD-r²SCAN": 0.01}, {"member": "(0/-1)", "note": "Its own record has further notes. r²SCAN's rests on an extended curve."}]}]}